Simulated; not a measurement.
{"material": "amorphous SiO₂/largely crystalline HfO₂ with an oxide layer of 75% Be and 25% Ca", "family": "dipole layers between amorphous silica and largely crystalline hafnia", "design": {"dopant": "Be", "codopant": "Ca", "share": 25}, "added_cations_1e14_per_cm2": {"Be": 5.44, "Ca": 1.81}, "method": "Learned potentials made this structure. NEP89 quenched the two films, and PET-MAD relaxed them, and then, with every mass set to 25 u, melted the middle of the stack at 5000 K, held it at 3200 K for 4.5 ps, cooled it to 1400 K in 9 ps and then to 100 K, and relaxed it. r²SCAN at 500 eV (PAW, Γ point, dipole correction) then relaxed it for up to 12 steps, towards 0.12 eV/Å. Atoms tagged 0 stayed where the potentials put them, and those tagged 2 moved as one body. The undoped stacks' and crystalline oxides' values were calculated beforehand in the DFT code, with the same PAW files. A threshold shift is the vacuum step of a blank, which is the same stack with a layer of HfO₂, less this stack's.", "check_against_measurements": "This method missed its check: for six elements, differences between mean shifts were 0.32 V off, where 0.25 was allowed and predicting no change gives 0.44. That supports a large change's direction, and not its size. The other quantities are unchecked. No measured shift was compared for Be. No measured shift was compared for Ca.", "limits": "There is no silicon channel, gate metal or fixed charge, and the layer was put at the interface by hand. The potentials have no explicit long-range electrostatics. PET-MAD's energies favour large dipoles more than r²SCAN's do, so it probably exaggerates differences between layers. The slab's free faces can set its gap. The melt's height is fixed by an assumed volume for each oxide, which the added thickness mostly repeats.", "note": "This is one small glass. Its step scatters from glass to glass by 0.6 to 1.2 V, depending on the layer, so only the mean of many is a prediction. A state's shares are as the DFT code divides it among the atoms, and another division would give other shares.", "zero_of_the_shifts": "The blank only adds HfO₂ to HfO₂, which should shift nothing, yet its vacuum step lies 0.26 ± 0.05 V from that of the stack with no layer, for an unknown cause. So the zero of these shifts is unsure by about that much, and those from the blank were mostly more negative than the measured ones. This layer's mean shift is negative from the blank and positive from the stack with no layer, so the calculation doesn't show which way it moves a threshold.", "threshold_shift_of_all_cells_V": {"mean": -0.222, "standard_error": 0.069, "cells": 128, "mean_from_the_stack_with_no_layer": 0.042}, "r2SCAN": {"vacuum_step_hafnia_less_silica_eV": 0.147, "slab_gap_eV": 3.991, "highest_filled_state_shares": {"O": 0.94, "Si": 0.0, "Hf": 0.04, "Ca": 0.0, "Be": 0.01}, "lowest_empty_state_shares": {"O": 0.65, "Si": 0.34, "Hf": 0.0, "Ca": 0.01, "Be": 0.0}, "threshold_shift_V": -1.755, "largest_force_left_eV_per_angstrom": 0.087, "dopants": {"Be": {"effective_coordination_number": 3.21, "oxygen_bond_angstrom": 1.598, "share_of_its_oxygens_on_Si": 0.33, "share_of_its_oxygens_on_Hf": 0.83}, "Ca": {"effective_coordination_number": 4.59, "oxygen_bond_angstrom": 2.361, "share_of_its_oxygens_on_Si": 0.64, "share_of_its_oxygens_on_Hf": 0.64}}, "Si_O_Si_bridges": 41, "oxygens_on_one_Si": 17, "O_O_bonds": 0}, "structure_from_the_learned_potentials": {"cell_angstrom": [10.5, 10.5, 28.0], "elements": "O O O Si O Si O Si O O O Si Si O Si O Si O O Si O O O Si Si O O O Si Si O Si O Si O Si O Si O Si O O Si O Si O O O O Si O O O O O O O O O O Si O Si O Si O O O O O Si O Hf Hf O Hf O O O O O O Hf O Hf Hf O Hf O Hf O O O O O Hf Hf Hf O O Hf O Hf O O O O Hf Hf O O O Hf O O O Hf O O Hf O O O Hf O O O O O O Hf O Hf O O O Hf O O Hf O O Hf O Ca O O Be Be O Ca O O Be O Be O Be O Be", "tags": "1110100110100011111010010000001110010101011001001011010100111100100011102221121221221211112211121112121211212121221211222122212121112122121212211111111111111111", "positions_angstrom": [[2.574, 5.745, 10.044], [5.03, 3.018, 13.952], [4.692, 0.319, 10.023], [3.048, 6.274, 8.636], [8.198, 6.711, 15.056], [3.704, 4.766, 6.171], [3.866, 1.414, 7.681], [5.328, 9.699, 11.01], [1.952, 10.173, 13.031], [5.513, 8.206, 5.556], [7.71, 6.225, 12.373], [8.765, 9.824, 6.489], [5.03, 0.634, 8.498], [2.208, 0.648, 5.732], [2.495, 9.291, 11.802], [6.357, 10.326, 12.075], [5.684, 7.345, 9.201], [10.21, 9.332, 9.974], [8.336, 1.612, 10.078], [8.962, 6.721, 6.68], [6.07, 6.123, 10.176], [8.94, 5.704, 7.96], [10.147, 10.12, 5.644], [2.382, 4.64, 11.252], [7.987, 1.631, 8.475], [7.657, 6.452, 5.709], [0.04, 3.918, 9.117], [5.44, 9.821, 7.606], [5.764, 9.775, 5.999], [8.961, 4.293, 8.756], [1.868, 7.798, 11.888], [7.584, 10.045, 13.089], [0.672, 1.333, 9.273], [3.611, 1.467, 6.081], [2.461, 5.691, 5.568], [8.759, 7.174, 13.334], [8.666, 0.412, 7.678], [8.794, 1.71, 11.651], [1.766, 6.825, 7.814], [0.899, 10.224, 9.325], [6.324, 6.992, 7.753], [8.211, 4.625, 10.171], [5.04, 4.351, 13.02], [6.371, 1.542, 8.548], [6.106, 6.777, 6.148], [8.916, 0.028, 12.116], [8.414, 3.063, 7.826], [5.112, 5.533, 5.745], [2.155, 9.895, 10.303], [1.471, 6.856, 6.206], [6.135, 8.658, 10.042], [4.112, 9.069, 11.834], [4.819, 0.511, 5.404], [3.683, 4.453, 12.145], [8.879, 8.308, 7.085], [6.207, 4.226, 11.904], [3.632, 4.993, 7.791], [3.628, 3.132, 5.758], [9.583, 7.815, 11.954], [10.25, 2.422, 11.477], [5.56, 0.639, 17.632], [2.439, 5.337, 14.347], [1.202, 9.896, 6.151], [1.726, 8.403, 5.671], [7.105, 5.348, 11.182], [1.096, 9.805, 7.755], [4.09, 7.516, 8.834], [7.354, 10.024, 5.672], [7.94, 2.302, 12.856], [2.074, 3.202, 10.564], [0.611, 2.703, 10.119], [10.402, 6.494, 5.938], [4.072, 9.332, 22.162], [9.329, 9.328, 22.174], [5.219, 0.58, 22.596], [1.302, 9.653, 14.902], [3.776, 7.081, 17.591], [0.292, 2.328, 20.777], [2.634, 7.896, 14.803], [5.544, 5.831, 20.777], [5.215, 4.082, 22.591], [9.881, 5.847, 13.646], [4.068, 5.829, 22.161], [8.075, 2.328, 20.591], [8.433, 10.375, 16.335], [1.41, 0.58, 21.059], [7.118, 4.157, 18.936], [6.814, 2.396, 14.751], [10.162, 0.396, 15.253], [3.354, 5.267, 18.514], [0.295, 9.329, 20.779], [8.07, 5.831, 20.59], [9.196, 8.6, 16.951], [9.682, 3.704, 18.237], [2.367, 0.934, 15.787], [1.405, 7.578, 21.055], [3.785, 6.32, 15.494], [2.66, 0.297, 17.592], [4.482, 3.992, 19.285], [2.779, 0.584, 22.535], [10.484, 9.348, 18.471], [10.472, 7.574, 22.589], [9.447, 4.789, 15.29], [5.214, 7.58, 22.592], [3.486, 4.658, 16.599], [1.242, 0.453, 18.973], [8.033, 0.58, 22.552], [5.568, 8.045, 17.554], [4.069, 2.329, 22.164], [1.569, 4.463, 18.884], [2.818, 5.826, 20.572], [7.4, 0.354, 14.469], [1.406, 4.077, 21.057], [2.824, 9.34, 20.574], [8.458, 2.074, 16.221], [5.55, 9.332, 20.782], [8.202, 2.506, 18.462], [6.645, 9.754, 17.032], [2.775, 4.081, 22.53], [9.327, 2.325, 22.174], [0.29, 5.826, 20.774], [0.041, 8.22, 14.313], [8.029, 7.58, 22.547], [6.66, 4.08, 21.073], [10.472, 4.076, 22.592], [5.813, 6.839, 16.024], [2.822, 2.327, 20.573], [1.373, 9.299, 17.007], [2.776, 7.582, 22.524], [6.585, 7.182, 18.959], [10.424, 5.575, 18.334], [0.265, 5.761, 16.417], [9.324, 5.826, 22.173], [8.518, 6.12, 17.671], [8.029, 4.079, 22.547], [8.079, 9.337, 20.591], [1.281, 6.738, 13.555], [10.476, 0.577, 22.594], [0.096, 3.188, 15.033], [6.664, 0.581, 21.076], [0.611, 7.479, 18.976], [5.549, 2.33, 20.783], [6.659, 7.581, 21.074], [7.394, 4.326, 15.157], [0.377, 6.884, 10.384], [9.173, 0.463, 18.118], [7.783, 8.538, 13.512], [9.599, 9.227, 11.376], [6.679, 5.871, 15.032], [5.257, 5.624, 14.035], [2.533, 3.171, 15.144], [5.835, 1.609, 16.327], [1.114, 5.294, 11.947], [8.676, 7.199, 16.534], [6.6, 0.999, 18.861], [9.918, 1.914, 15.472], [4.424, 9.807, 17.599], [7.491, 5.758, 18.85], [4.172, 1.53, 18.298], [4.176, 2.535, 19.467]]}, "structure_after_r2SCAN": {"cell_angstrom": [10.5, 10.5, 28.0], "elements": "O O O Si O Si O Si O O O Si Si O Si O Si O O Si O O O Si Si O O O Si Si O Si O Si O Si O Si O Si O O Si O Si O O O O Si O O O O O O O O O O Si O Si O Si O O O O O Si O Hf Hf O Hf O O O O O O Hf O Hf Hf O Hf O Hf O O O O O Hf Hf Hf O O Hf O Hf O O O O Hf Hf O O O Hf O O O Hf O O Hf O O O Hf O O O O O O Hf O Hf O O O Hf O O Hf O O Hf O Ca O O Be Be O Ca O O Be O Be O Be O Be", "tags": "1110100110100011111010010000001110010101011001001011010100111100100011102221121221221211112211121112121211212121221211222122212121112122121212211111111111111111", "positions_angstrom": [[2.516, 5.716, 9.99], [4.921, 2.906, 13.741], [4.636, 0.284, 9.995], [3.048, 6.274, 8.636], [8.131, 6.612, 14.901], [3.704, 4.766, 6.171], [3.866, 1.414, 7.681], [5.252, 9.643, 10.964], [1.816, 10.036, 12.889], [5.513, 8.206, 5.556], [7.611, 6.204, 12.362], [8.765, 9.824, 6.489], [5.03, 0.634, 8.498], [2.208, 0.648, 5.732], [2.413, 9.152, 11.694], [6.268, 10.306, 12.003], [5.678, 7.316, 9.2], [10.146, 9.31, 9.892], [8.349, 1.624, 10.056], [8.962, 6.721, 6.68], [6.041, 6.072, 10.142], [8.94, 5.704, 7.96], [10.147, 10.12, 5.644], [2.349, 4.552, 11.123], [7.987, 1.631, 8.475], [7.657, 6.452, 5.709], [0.04, 3.918, 9.117], [5.44, 9.821, 7.606], [5.764, 9.775, 5.999], [8.961, 4.293, 8.756], [1.763, 7.67, 11.74], [7.508, 9.988, 12.979], [0.611, 1.304, 9.21], [3.611, 1.467, 6.081], [2.461, 5.691, 5.568], [8.776, 7.15, 13.279], [8.666, 0.412, 7.678], [8.812, 1.649, 11.622], [1.766, 6.825, 7.814], [0.85, 10.199, 9.301], [6.324, 6.992, 7.753], [8.24, 4.652, 10.164], [4.998, 4.251, 12.843], [6.371, 1.542, 8.548], [6.106, 6.777, 6.148], [8.853, -0.043, 12.019], [8.414, 3.063, 7.826], [5.112, 5.533, 5.745], [2.119, 9.832, 10.227], [1.471, 6.856, 6.206], [6.126, 8.634, 10.02], [4.037, 8.957, 11.747], [4.819, 0.511, 5.404], [3.695, 4.414, 11.924], [8.879, 8.308, 7.085], [6.219, 4.114, 11.786], [3.632, 4.993, 7.791], [3.628, 3.132, 5.758], [9.466, 7.703, 11.761], [10.284, 2.33, 11.458], [5.413, 0.504, 17.387], [2.389, 5.175, 14.094], [1.202, 9.896, 6.151], [1.726, 8.403, 5.671], [7.086, 5.318, 11.16], [1.096, 9.805, 7.755], [4.09, 7.516, 8.834], [7.354, 10.024, 5.672], [7.954, 2.256, 12.806], [2.09, 3.105, 10.444], [0.595, 2.656, 10.077], [10.402, 6.494, 5.938], [3.949, 9.191, 21.872], [9.206, 9.186, 21.884], [5.095, 0.438, 22.306], [1.106, 9.484, 14.707], [3.657, 6.942, 17.331], [0.169, 2.186, 20.488], [2.438, 7.734, 14.599], [5.421, 5.69, 20.487], [5.092, 3.941, 22.302], [9.782, 5.666, 13.481], [3.945, 5.687, 21.872], [7.951, 2.186, 20.302], [8.291, 10.248, 16.138], [1.286, 0.438, 20.77], [7.013, 4.035, 18.646], [6.687, 2.322, 14.592], [9.988, 0.249, 14.984], [3.258, 5.119, 18.258], [0.172, 9.188, 20.489], [7.947, 5.69, 20.301], [9.084, 8.49, 16.733], [9.566, 3.594, 17.865], [2.192, 0.771, 15.507], [1.281, 7.437, 20.766], [3.687, 6.193, 15.271], [2.521, 0.176, 17.318], [4.385, 3.842, 19.0], [2.655, 0.443, 22.245], [10.364, 9.223, 18.244], [10.348, 7.432, 22.3], [9.334, 4.627, 15.136], [5.091, 7.438, 22.303], [3.387, 4.522, 16.344], [1.111, 0.328, 18.697], [7.91, 0.438, 22.263], [5.436, 7.929, 17.313], [3.946, 2.187, 21.874], [1.47, 4.302, 18.598], [2.694, 5.684, 20.283], [7.247, 0.297, 14.332], [1.283, 3.936, 20.767], [2.7, 9.199, 20.285], [8.351, 1.97, 15.996], [5.426, 9.191, 20.493], [8.1, 2.394, 18.182], [6.502, 9.624, 16.788], [2.652, 3.939, 22.241], [9.203, 2.184, 21.884], [0.166, 5.685, 20.484], [-0.205, 8.019, 14.075], [7.906, 7.438, 22.258], [6.537, 3.938, 20.784], [10.348, 3.935, 22.302], [5.715, 6.787, 15.765], [2.699, 2.186, 20.284], [1.25, 9.156, 16.767], [2.652, 7.44, 22.235], [6.482, 7.037, 18.672], [10.358, 5.454, 18.069], [0.209, 5.66, 16.157], [9.201, 5.684, 21.883], [8.453, 5.995, 17.446], [7.905, 3.937, 22.258], [7.955, 9.196, 20.302], [1.163, 6.533, 13.376], [10.353, 0.435, 22.305], [-0.0, 3.043, 14.835], [6.541, 0.439, 20.787], [0.528, 7.35, 18.698], [5.426, 2.188, 20.494], [6.536, 7.439, 20.784], [7.265, 4.252, 14.995], [0.26, 6.775, 10.23], [9.058, 0.348, 17.889], [7.755, 8.504, 13.422], [9.505, 9.136, 11.261], [6.604, 5.801, 14.811], [5.18, 5.53, 13.837], [2.395, 3.023, 14.902], [5.693, 1.516, 16.123], [1.022, 5.134, 11.78], [8.588, 7.086, 16.338], [6.471, 0.854, 18.598], [9.779, 1.773, 15.219], [4.276, 9.68, 17.309], [7.4, 5.627, 18.594], [4.028, 1.385, 18.051], [4.057, 2.395, 19.209]]}, "run_times": ["melt and quench of 2 cells with the learned potential PET-MAD, 64 runs (160 atoms): 3,147 to 11,234 s each on 4 vCPUs (AMD EPYC, Intel Xeon).", "r²SCAN relaxation, 128 runs (160 atoms): 100 to 1,109 s each on 16 vCPUs (AMD EPYC, Intel Xeon).", "HSE06 single point, 4 runs (160 atoms): 388 to 697 s each on 16 vCPUs (AMD EPYC, Intel Xeon)."]}